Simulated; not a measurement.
{"formula": "ZnIn2S4", "space_group": "R3m", "property": "electric field gradients and quadrupole couplings", "method": {"name": "r²SCAN+rVV10", "program": "dft", "known_error": "In our tests on 74 crystals, 83 quadrupole couplings of various elements lay typically 10% from the measured ones, and within 25% four times in five, though small ones can be far off."}, "notes": ["The gradients are for atoms at rest. Vzz is the tensor's principal value of largest size. A coupling is the size of eQVzz/h, for the isotope's tabulated quadrupole moment Q (Stone, IAEA, INDC(NDS)-0833, 2021). A site's number counts its element's sites in the structure's order.", "Spin–orbit coupling is left out, which can move the gradients at and beside In. In our tests it moved some heavy elements' by next to nothing, and Bi's in Bi₂Se₃ by over half.", "The remaining notes are on the crystal's structure and ground state.", "A real form can lie above another if it is made at high pressure or temperature. DFT can also misrank two forms, as r²SCAN puts rutile above anatase, and hcp Co above bcc."], "caution": "The crystal's structure or ground state is in some doubt; see the notes after the results.", "structure": {"cell": {"a": 3.875, "c": 73.333}, "sites": [["Zn", "3a", 0, 0, 0], ["Zn", "3a", 0, 0, 0.1668], ["In", "3a", 0, 0, 0.2814], ["In", "3a", 0, 0, 0.448], ["In", "3a", 0, 0, 0.5606], ["In", "3a", 0, 0, 0.7272], ["S", "3a", 0, 0, 0.0461], ["S", "3a", 0, 0, 0.1317], ["S", "3a", 0, 0, 0.2129], ["S", "3a", 0, 0, 0.5071], ["S", "3a", 0, 0, 0.5939], ["S", "3a", 0, 0, 0.6737], ["S", "3a", 0, 0, 0.7605], ["S", "3a", 0, 0, 0.9652]], "relaxed_in": "r²SCAN+rVV10", "starting_structure": "a measured one from the Crystallography Open Database"}, "values": {"sites": {"Zn1": {"Vzz_1e21_V_per_m2": 8.25, "asymmetry": 0.0, "isotope": "67Zn", "quadrupole_coupling_size_MHz": 24.3, "highest_NQR_line_MHz": 7.3}, "Zn2": {"Vzz_1e21_V_per_m2": 8.5, "asymmetry": 0.0, "isotope": "67Zn", "quadrupole_coupling_size_MHz": 25.1, "highest_NQR_line_MHz": 7.53}, "In1": {"Vzz_1e21_V_per_m2": 4.94, "asymmetry": 0.0, "Vzz_axis": "along c", "isotope": "115In", "quadrupole_coupling_size_MHz": 92.1, "highest_NQR_line_MHz": 15.4}, "In2": {"Vzz_1e21_V_per_m2": 5.0, "asymmetry": 0.0, "Vzz_axis": "along c", "isotope": "115In", "quadrupole_coupling_size_MHz": 93.2, "highest_NQR_line_MHz": 15.5}, "In3": {"Vzz_1e21_V_per_m2": -3.07, "asymmetry": 0.0, "Vzz_axis": "along c (towards a neighbouring S)", "isotope": "115In", "quadrupole_coupling_size_MHz": 57.3, "highest_NQR_line_MHz": 9.54}, "In4": {"Vzz_1e21_V_per_m2": -3.22, "asymmetry": 0.0, "Vzz_axis": "along c (towards a neighbouring S)", "isotope": "115In", "quadrupole_coupling_size_MHz": 60.1, "highest_NQR_line_MHz": 10.0}, "S1": {"Vzz_1e21_V_per_m2": -5.11, "asymmetry": 0.0, "isotope": "33S", "quadrupole_coupling_size_MHz": 8.58, "highest_NQR_line_MHz": 4.29}, "S2": {"Vzz_1e21_V_per_m2": -2.84, "asymmetry": 0.0, "isotope": "33S", "quadrupole_coupling_size_MHz": 4.76, "highest_NQR_line_MHz": 2.38}, "S3": {"Vzz_1e21_V_per_m2": -5.06, "asymmetry": 0.0, "isotope": "33S", "quadrupole_coupling_size_MHz": 8.48, "highest_NQR_line_MHz": 4.24}, "S4": {"Vzz_1e21_V_per_m2": -7.1, "asymmetry": 0.0, "isotope": "33S", "quadrupole_coupling_size_MHz": 11.9, "highest_NQR_line_MHz": 5.96}, "S5": {"Vzz_1e21_V_per_m2": 8.22, "asymmetry": 0.0, "isotope": "33S", "quadrupole_coupling_size_MHz": 13.8, "highest_NQR_line_MHz": 6.9}, "S6": {"Vzz_1e21_V_per_m2": -7.05, "asymmetry": 0.0, "isotope": "33S", "quadrupole_coupling_size_MHz": 11.8, "highest_NQR_line_MHz": 5.91}, "S7": {"Vzz_1e21_V_per_m2": 8.26, "asymmetry": 0.0, "isotope": "33S", "quadrupole_coupling_size_MHz": 13.9, "highest_NQR_line_MHz": 6.93}, "S8": {"Vzz_1e21_V_per_m2": -2.8, "asymmetry": 0.0, "isotope": "33S", "quadrupole_coupling_size_MHz": 4.7, "highest_NQR_line_MHz": 2.35}}}, "ground_state": {"method": "r²SCAN+rVV10", "program": "dft", "energy_above_hull_meV_per_atom": 78, "magnetic_order": "none"}, "notes_on_the_results": {"notes": ["By Löwdin's projections, In1's p orbital along the axis of Vzz holds 0.50 electrons, and the two across it 0.52 each on average; In2's p orbital along the axis of Vzz holds 0.50 electrons, and the two across it 0.52 each on average; In4's p orbital along the axis of Vzz holds 0.53 electrons, and the two across it 0.50 each on average. These counts move charge from anions to cations, so they compare only between sites with like neighbours, and to about 0.03 electron. In our tests an imbalance of under 0.2 electron followed the gradient poorly.", "The remaining notes are on the crystal's structure and ground state.", "The crystal's relaxation moved far from the starting structure.", "The crystal lies 78 meV per atom above another structure of this formula, one from the Materials Project in space group Fd-3m.", "At its size, the gap in r²SCAN+rVV10 is typically 20 to 40% too narrow, by our tests, and can be under half the real one."]}, "run_times": {"this_property": ["r²SCAN+rVV10 single point with electric field gradients (14 atoms, 169 k-points): 45 s on 4 vCPUs (AMD EPYC).", "r²SCAN+rVV10 single point (14 atoms, 169 k-points): 56 s on 4 vCPUs (AMD EPYC).", "Together these used 6.7 vCPU-minutes."]}}